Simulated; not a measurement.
{"formula": "Fe12O13", "space_group": "P1", "property": "relaxed structure and formation energy", "method": {"name": "r²SCAN+U (U = 2.5 eV on Fe)", "program": "dft", "known_error": "On oxides and halides with a U in our tests, it missed measured formation enthalpies by 0.03 eV per atom and volumes by 1% on average. Its competing phases and elements may have used any of our builds. Put on one zero, their energies agreed within 0.13 meV per atom in nine of ten, but about one magnetic run in fifty ended in another state."}, "notes": ["A learned potential took the relaxation's first steps, and DFT finished it. No distortion of lower symmetry was looked for, except any that an order of spins or orbitals brings, so the crystal may be unstable against one.", "The hull is built from a list of measured and predicted phases of these elements, in the same method. Most of those were relaxed by a learned potential and then loosely by DFT, which in a few left the potential's cell as it was.", "The energies of the metals with a U, and of O₂, F₂ and Cl₂, each have a shift that is fitted to measured formation enthalpies.", "A label such as Fe1 counts that element's sites, in the structure's order.", "The formation energy is relative to Fe's fitted energy and O₂'s fitted energy.", "In our tests on oxides, the gap in r²SCAN with a U missed measured ones by 0.5 eV on average, and was about as often too wide as too narrow.", "r²SCAN+U can choose the wrong magnetic order, or give one to a crystal that really has none.", "With a U, an order of the d orbitals can distort a crystal far more than it really does."], "caution": "Some of these results are doubtful; see the notes after them.", "structure": {"cell": {"a": 6.776, "b": 6.827, "c": 6.834, "alpha": 107.2, "beta": 107.36, "gamma": 107.53}, "sites": [["Fe", "1a", 0, 0, 0], ["Fe", "1a", 0.0563, 0.6989, 0.2252], ["Fe", "1a", 0.1455, 0.3839, 0.4502], ["Fe", "1a", 0.2279, 0.0791, 0.6751], ["Fe", "1a", 0.3179, 0.7745, 0.9189], ["Fe", "1a", 0.3955, 0.4783, 0.1472], ["Fe", "1a", 0.4749, 0.164, 0.3726], ["Fe", "1a", 0.5412, 0.8455, 0.5858], ["Fe", "1a", 0.6141, 0.5452, 0.8328], ["Fe", "1a", 0.6907, 0.2227, 0.0649], ["Fe", "1a", 0.847, 0.6369, 0.5278], ["Fe", "1a", 0.9263, 0.3083, 0.7537], ["O", "1a", 0.0454, 0.3387, 0.0867], ["O", "1a", 0.1361, 0.0648, 0.3274], ["O", "1a", 0.1979, 0.7221, 0.5755], ["O", "1a", 0.2834, 0.4331, 0.801], ["O", "1a", 0.343, 0.1141, 0.0407], ["O", "1a", 0.3943, 0.8178, 0.2581], ["O", "1a", 0.4953, 0.4923, 0.4793], ["O", "1a", 0.5582, 0.188, 0.6964], ["O", "1a", 0.6636, 0.9051, 0.9264], ["O", "1a", 0.725, 0.5464, 0.1689], ["O", "1a", 0.8016, 0.2975, 0.4363], ["O", "1a", 0.9145, 0.9682, 0.674], ["O", "1a", 0.9534, 0.671, 0.8847]], "relaxed_in": "r²SCAN+U (U = 2.5 eV on Fe)", "before_relaxation": {"source": "a calculated one from the Materials Project", "space_group": "R-3", "cell": {"a": 11.081, "c": 7.551}, "sites": [["Fe", "18f", 0.0381, 0.4401, 0.1713], ["Fe", "18f", 0.0476, 0.8707, 0.8289], ["O", "3a", 0, 0, 0], ["O", "18f", 0.0284, 0.4419, 0.6616], ["O", "18f", 0.0543, 0.8634, 0.3164]]}}, "values": {"formation_energy_eV_per_atom": -1.471, "energy_above_hull_meV_per_atom": 31, "band_gap_eV": 1.38, "density_g_per_cm3": 5.6, "volume_Å3_per_atom": 10.42, "magnetic_order": "antiferromagnetic", "kind_of_order_is_decided_in_this_method": true, "net_moment_μB_per_formula_unit": 0.0, "dimensions_of_bonding": 3, "is_polar": true, "nearest_neighbours_Å": {"Fe–O": 1.97}, "neighbours": {"Fe1 and Fe7": "6 O at 1.97 to 2.12 Å [FeO₆ octahedron, angles 84 to 102°]", "Fe2, Fe3, Fe4, Fe5, Fe6, Fe9, Fe10 and Fe12": "6 O at 2.02 to 2.33 Å [FeO₆ octahedron, uneven bonds, angles 81 to 105°]", "Fe8": "6 O at 2.08 to 2.23 Å and 2 Fe at 2.90 and 2.92 Å [FeO₆ octahedron, angles 81 to 105°]", "Fe11": "6 O at 2.02 to 2.24 Å and 8 Fe at 2.89 to 3.09 Å [FeO₆ octahedron, uneven bonds, angles 83 to 106°]", "O1, O3, O5, O8 and O13": "6 Fe at 2.04 to 2.33 Å", "O2, O6, O9, O11 and O12": "5 Fe at 1.97 to 2.27 Å", "O4 and O7": "6 Fe at 2.06 to 2.19 Å", "O10": "5 Fe at 2.03 to 2.19 Å"}, "lowest_mixture_of_other_formulas": [{"formula": "Fe3O4", "space_group": "Imma", "share_of_atoms": 0.91, "formation_energy_eV_per_atom": -1.65, "structure_is_from": "the Materials Project"}, {"formula": "Fe", "share_of_atoms": 0.09}], "energy_above_that_mixture_meV_per_atom": 31}, "notes_on_the_results": {"notes": ["The crystal's relaxation began in space group R-3 with 25 atoms in the primitive cell, and didn't keep that symmetry.", "Through its 6 O, each Fe shares edges with 11 Fe, and corners with 5 to 6 Fe (Fe–O–Fe 165 to 179°).", "No other structure of this formula was found to lie lower.", "The lowest calculated mixture of competing phases rests on the fitted energy of Fe, with which that metal's compounds are usually off by 0.1 eV for each of its atoms, and seldom by over 0.3. Alloys and other metal-rich compounds of Fe are left out in r²SCAN+U, and one of them might lower the mixture.", "Occupations of the d shells' natural orbitals, out of 1 for each spin, with U = 2.5 eV on Fe: Fe8, majority 1.00 × 3, 0.99 × 2 and minority 0.97, 0.14, 0.09, 0.05, 0.04; Fe1, majority 1.00 × 3, 0.99 × 2 and minority 0.28, 0.27, 0.11, 0.09 × 2; Fe10, majority 1.00 × 3, 0.99, 0.98 and minority 0.96, 0.16, 0.08, 0.05, 0.04; Fe11, majority 1.00 × 2, 0.99 × 3 and minority 0.97, 0.15, 0.09, 0.05, 0.04. Other sites are left out.", "The electrons with a U may settle in several states, and this is the lowest that a search found in this cell. The orbitals with a U have less symmetry than the starting structure, and the atoms were free to follow.", "Whether the band gap is direct is left open, since the calculated cell, of 50 atoms, is nearly 26 copies of a smaller one, whose bands it folds together."]}, "run_times": {"relaxation_and_ground_state": ["The learned potential PET-OMat, first guess at the structure, which DFT may not use (25 atoms): 7 s on 4 vCPUs (Intel Xeon).", "r²SCAN+U single point, 3 runs (25 atoms, spin-polarised): from 29 s (32 k-points) to 39 s (54 k-points) on 4 vCPUs (AMD EPYC), summing to 99 s.", "r²SCAN+U single point, 134 runs: from 8 s (25 atoms, 5×5×5 k-mesh, light settings) to 8.4 min (25 atoms, 180 k-points, spin-polarised) on 16 vCPUs (AMD EPYC), summing to 3.8 h.", "r²SCAN+U search for the lowest filling of the orbitals, 2 runs (spin-polarised, light settings): 56 s (50 atoms, 8 k-points) and 7.0 min (25 atoms, 3×3×3 k-mesh) on 16 vCPUs (AMD EPYC).", "r²SCAN+U search for the lowest filling of the orbitals (25 atoms, 18 k-points, spin-polarised, light settings): 63 min on 4 vCPUs (AMD EPYC).", "r²SCAN+U relaxation, 15 runs (spin-polarised): from 40 s (25 atoms, 162 k-points, 6 steps) to 25 min (25 atoms, 180 k-points, 19 steps) on 16 vCPUs (AMD EPYC), summing to 2.1 h.", "r²SCAN+U single point (50 atoms, 54 k-points, spin-polarised, light settings): 3.0 min on 16 vCPUs (AMD EPYC).", "r²SCAN+U single point, 4 runs (25 atoms, spin-polarised): from 5.7 min (5×5×5 k-mesh, light settings) to 24 min (180 k-points) on 32 vCPUs, summing to 42 min.", "r²SCAN+U single point, with its SCF unconverged, 4 runs (25 atoms, spin-polarised): from 7.0 min (5×5×5 k-mesh, light settings) to 13 min (180 k-points) on 16 vCPUs (AMD EPYC), summing to 36 min.", "r²SCAN+U single point with band energies, 2 runs (50 atoms, 90 k-points, spin-polarised): 3.9 min (bands at 77 k-points) and 4.7 min (bands at 89 k-points) on 16 vCPUs (AMD EPYC).", "Together these used 136 vCPU-hours."]}}